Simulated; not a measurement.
{"formula": "AgVP2S6", "space_group": "P2/c", "property": "relaxed structure and formation energy", "method": {"name": "r²SCAN+rVV10", "program": "dft", "known_error": "On layered crystals in our tests, it missed measured formation enthalpies by 0.08 eV per atom and volumes by 1.9% on average. Its competing phases and elements may have used any of our builds. Put on one zero, their energies agreed within 0.13 meV per atom in nine of ten, but about one magnetic run in fifty ended in another state."}, "notes": ["The hull is built from a list of measured and predicted phases of these elements, in the same method. Most of those were relaxed by a learned potential and then loosely by DFT, which in a few left the potential's cell as it was.", "In our tests the cohesive energies of 22 transition metals missed by 0.4 eV per atom on average, and a compound carries its elements' errors in proportion.", "A label such as S1 counts that element's sites, in the structure's order.", "Our list of phases has no other structure of this formula, so none was compared.", "Without a U, the gap in r²SCAN+rVV10 of a compound with moments on an open d shell can be several times too narrow.", "r²SCAN+rVV10 can choose the wrong magnetic order, or give one to a crystal that really has none."], "caution": "Some of these results are doubtful; see the notes after them.", "values": {"formation_energy_eV_per_atom": -0.533, "energy_above_hull_meV_per_atom": 0, "cohesive_energy_eV_per_atom": 3.9, "band_gap_eV": 0.45, "gap_is_direct": false, "least_direct_gap_eV": 0.47, "density_g_per_cm3": 3.35, "volume_Å3_per_atom": 20.47, "magnetic_order": "antiferromagnetic", "kind_of_order_is_decided_in_this_method": true, "net_moment_μB_per_formula_unit": 0.0, "dimensions_of_bonding": 2, "is_polar": false, "nearest_neighbours_Å": {"P–S": 1.97, "V–S": 2.42, "Ag–S": 2.69}, "neighbours": {"Ag": "6 S (2 at 2.69, 2 at 2.83 and 2 at 2.85 Å) and 2 Ag at 3.26 Å [AgS₆ octahedron, angles 78 to 107°]", "V": "6 S (2 at 2.42 and 4 at 2.47 Å) [VS₆ octahedron, angles 85 to 98°]", "P": "3 S (1 at 1.97, 1 at 2.04 and 1 at 2.09 Å) and 1 P at 2.21 Å", "S1": "1 P at 2.09 Å and 2 V at 2.47 Å", "S2": "1 P at 2.04 Å, 1 V at 2.42 Å (P–S–V 107°) and 1 Ag at 2.85 Å", "S3": "1 P at 1.97 Å and 2 Ag at 2.69 and 2.83 Å"}, "shortest_distances_of_other_pairs_Å": {"V–V": 3.44, "Ag–V": 3.77}, "lowest_mixture_of_other_formulas": [{"formula": "V2P4S13", "space_group": "P-1", "share_of_atoms": 0.339, "formation_energy_eV_per_atom": -0.515, "structure_is_from": "the Materials Project"}, {"formula": "VPS3", "space_group": "C2/m", "share_of_atoms": 0.321, "formation_energy_eV_per_atom": -0.792, "structure_is_from": "the Materials Project"}, {"formula": "Ag2PS3", "space_group": "P2_12_12_1", "share_of_atoms": 0.3, "formation_energy_eV_per_atom": -0.262, "structure_is_from": "the Materials Project"}, {"formula": "P4S7", "space_group": "P2_1/c", "share_of_atoms": 0.039, "formation_energy_eV_per_atom": -0.223, "structure_is_from": "the Materials Project"}], "energy_above_that_mixture_meV_per_atom": -16}, "measured": ["Measured at an unlisted temperature: a = 6.755 Å, b = 10.684 Å, c = 5.921 Å and β = 106.62° (Lee et al., Materials Research Bulletin, 1986; COD 1509505). The relaxed volume is the same. In the measured cell, the relaxed fractional coordinates put every atom within 0.03 Å of its measured place.", "Measurements find no magnetic order, by powder diffraction, on a polycrystal (with only one-dimensional magnetic correlations; Mutka et al., Physical Review B, 1989).", "Measured: volume 20.47 Å³/atom (diffraction)."], "structure": {"cell": {"a": 6.768, "b": 10.647, "c": 5.929, "beta": 106.64}, "sites": [["Ag", "2e", 0, 0.0642, 0.25], ["V", "2e", 0, 0.4183, 0.25], ["P", "4g", 0.1705, 0.2529, 0.8004], ["S", "4g", 0.2284, 0.421, 0.9911], ["S", "4g", 0.2402, 0.2694, 0.4883], ["S", "4g", 0.2826, 0.1023, 0.9852]], "relaxed_in": "r²SCAN+rVV10", "before_relaxation": {"source": "a measured one from the Crystallography Open Database", "space_group": "P2/c", "cell": {"a": 6.755, "b": 10.684, "c": 5.921, "beta": 106.62}, "sites": [["Ag", "2e", 0, 0.0656, 0.25], ["V", "2e", 0, 0.4199, 0.25], ["P", "4g", 0.1698, 0.2534, 0.8009], ["S", "4g", 0.2302, 0.4203, 0.9915], ["S", "4g", 0.2416, 0.2719, 0.4895], ["S", "4g", 0.2848, 0.1034, 0.9844]]}}, "notes_on_the_results": {"notes": ["DFT reaches this structure both by itself and after a learned potential has taken the relaxation's first steps. No distortion of lower symmetry was looked for, except any that an order of spins or orbitals brings, so the crystal may be unstable against one.", "Through its 6 S, Ag shares edges with 2 Ag and 1 V, and corners with 6 P. Through its 6 S, V shares edges with 1 Ag and 2 V, and corners with 6 P. Through its 3 S, P shares corners with 3 Ag and 3 V.", "The strongest bonds, judged by their lengths, form layers, and the shortest contact between those is S–S at 3.62 Å.", "The formation energy is relative to fcc Ag, bcc V, black P (measured enthalpies usually start from red P or else from white P, which lies higher) and orthorhombic S₈.", "Against the structure on which the magnetic orders were first compared, the lowest one's relaxation strains the crystal by up to 1.6% and shifts atoms by up to 0.13 Å.", "The band gap is indirect, from the zone-boundary point k = (0.5, 0.5, 0) to Γ. The least direct gap lies at Γ. Here k is in the reciprocal axes of the conventional cell."]}, "run_times": {"relaxation_and_ground_state": ["r²SCAN+rVV10 single point, 33 runs: from 6 s (20 atoms, 48 k-points, light settings) to 47 s (40 atoms, 56 k-points, spin-polarised, light settings) on 16 vCPUs (AMD EPYC), summing to 12 min.", "r²SCAN+rVV10 relaxation, 10 runs (20 atoms, spin-polarised): from 17 s (24 k-points, 5 steps) to 72 s (48 k-points, 10 steps) on 16 vCPUs (AMD EPYC), summing to 6.1 min.", "r²SCAN+rVV10 single point with band energies, 2 runs (20 atoms, 100 k-points, spin-polarised): 36 s (bands at 27 k-points) and 77 s (bands at 114 k-points) on 16 vCPUs (AMD EPYC).", "Together these used 5.2 vCPU-hours."]}}